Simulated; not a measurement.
{"formula": "Nb2Pd9Bi", "space_group": "P4/mmm", "property": "optical response and colour of a metal", "method": {"name": "r²SCAN", "program": "dft", "known_error": "In our tests on 21 metals, its reflectance near 633 nm missed the measured one by 4 percentage points in the median, but by 19 to 28 in copper, TiN and AuAl₂, and in an earlier test by 38 in VN."}, "notes": ["The spectrum is that of independent particles, without local fields or spin–orbit coupling. The free electrons' damping isn't calculated, but taken as 0.1 eV. The transitions between bands are smeared by 0.1 eV, and their lifetimes, which would smooth peaks and dips, are left out.", "A reflectance is a flat surface's at normal incidence, and the colour is that of its mirror reflection in daylight. They and ε are means over polarisations. The film is free-standing and has that mean ε, and the sunlight is AM1.5G. The sphere is far smaller than the wavelength, and a value for a range is a mean over photon energy. The dip is the lowest clear local minimum from 390 to 750 nm, and its place is only rough.", "The lowest plasmon is taken as the first energy at which ε₁ rises through zero with an ε₂ under 2, or under 5 if that zero is sharp. The strongest peak of energy loss can lie far higher. Over 8 eV ε₁ often grazes zero, so the plasmon can be many eV wide, and another zero could have counted. Its energy hasn't been tested against measurement."], "values": {"unscreened_plasma_energy_of_free_electrons_eV": 2.7, "least_unscreened_plasma_energy_over_polarisations_eV": 1.99, "polarisation_of_plasmon_and_onset": "across c", "lowest_plasmon_eV": 20.18, "interband_onset_eV": null, "reflectance_percent": {"450 nm": 58, "550 nm": 62, "633 nm": 62, "650 nm": 61}, "permittivity_at_633_nm": {"ε1": 2.4, "ε2": 36}, "dip_in_reflectance": {"wavelength_nm": 480, "reflectance_percent": 57}, "interband_ε2": {"0.5 eV": 66, "0.75 eV": 61, "1 eV": 41, "1.25 eV": 37, "1.5 eV": 42, "2 eV": 36, "3 eV": 24, "5 eV": 7.4}, "colour_CIELAB": {"L*": 82, "a*": 1, "b*": 2, "C*": 2}, "sunlight_absorbed_by_an_opaque_piece_percent": 38, "daylight_through_a_10_nm_film_percent": 14, "width_of_hyperbolic_range_eV": 0.0, "absorption_of_a_small_sphere_in_water_um2_per_um3": {"400 to 700 nm": 9.5, "700 to 1350 nm": 3.2}, "mean_interband_ε2_from_800_to_2500_nm": 48}, "structure": {"cell": {"a": 3.976, "c": 12.19}, "sites": [["Nb", "2g", 0, 0, 0.334], ["Pd", "1c", 0.5, 0.5, 0], ["Pd", "2e", 0, 0.5, 0.5], ["Pd", "2h", 0.5, 0.5, 0.3437], ["Pd", "4i", 0, 0.5, 0.1864], ["Bi", "1a", 0, 0, 0]], "relaxed_in": "r²SCAN", "starting_structure": "a calculated one from the Alexandria database"}, "ground_state": {"method": "r²SCAN", "program": "dft", "energy_above_hull_meV_per_atom": 54, "magnetic_order": "none"}, "notes_on_the_results": {"notes": ["The free electrons' plasma energy is 2.70 eV (3.0 across c and 2.0 along c). The plasmon is given for light polarised across c, where the crystal conducts best. That polarisation's ε₁ first rises through zero at 0.35 eV, but with an ε₂ of 86 that is too damped to count as a plasmon. The lowest zero that is sharp, or has little loss, is the plasmon at 20.18 eV.", "For light polarised across c, the ε₂ of the transitions between bands is already over 1 at 0.3 eV, the lowest energy that is looked at, so no onset is given. A clear window, in which it stays under 1 just above the plasmon, is looked for only where the plasmon lies under 5 eV.", "At 633 nm, depending on the polarisation, it reflects 64% across c and 58% along c, a contrast of 5 points by the unrounded values.", "The absorption of a small sphere of it in water has no strong, clear peak between 0.5 and 5 eV, but rises to 71 μm² per μm³ by 5 eV. The sphere's plasmon needs ε₁ near −3.5 and a small ε₂.", "From 2.34 eV to 2.67 eV, ε₁ is negative for one polarisation and positive for another, and that is the widest of several such stretches. But to count as hyperbolic it has to be larger in size than ε₂ in both, and no such range is 0.05 eV wide. Within that stretch it comes nearest at 2.48 eV, where ε is −2.8 + 23i across c and 2.9 + 25i along c."]}, "run_times": {"this_property": ["r²SCAN single point with independent-particle optics (12 atoms, 324 k-points, 162-point k-mesh for the optics, 215 bands, k·p interpolation between the k-points): 4.0 min on 4 vCPUs (Intel Xeon)."]}}